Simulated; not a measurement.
{"formula": "RbNaNp2Br8", "space_group": "P-1", "property": "band gap", "method": {"name": "HSE06, without phonons or spin–orbit coupling", "program": "dft", "known_error": "We have no test on such magnets, and in our tests on four magnetic dioxides of actinides HSE06 missed the measured gap by 0.3 eV on average."}, "notes": ["Spin–orbit coupling, which is left out, splits a partly filled f shell, and may change this gap markedly.", "The remaining notes are on the crystal's structure and ground state.", "A partly filled 5f shell has several states in r²SCAN, and a calculation can end in one that is up to 0.1 eV per atom above the lowest, with another gap and another ranking of the magnetic orders.", "The ground state's moments on neptunium are the spins alone, without the orbital moments that spin–orbit coupling brings. The real moments on neptunium, and their order, may be quite different, or they may vanish.", "r²SCAN puts the filled 5f levels of neptunium too high and the empty ones too low, so the real gap may be much wider than r²SCAN's, as it was by 1.5 to 2 eV in our tests of three dioxides.", "r²SCAN+rVV10 can choose the wrong magnetic order, or give one to a crystal that really has none."], "caution": "The crystal's structure or ground state is in some doubt; see the notes after the results.", "structure": {"cell": {"a": 6.81, "b": 7.163, "c": 8.946, "alpha": 88.74, "beta": 93.19, "gamma": 92.74}, "sites": [["Rb", "1a", 0, 0, 0], ["Na", "1b", 0, 0, 0.5], ["Np", "2i", 0.4989, 0.503, 0.257], ["Br", "2i", 0.2581, 0.1716, 0.2861], ["Br", "2i", 0.2795, 0.1515, 0.7318], ["Br", "2i", 0.258, 0.6445, 0.4905], ["Br", "2i", 0.2647, 0.6184, 0.9858]], "relaxed_in": "r²SCAN+rVV10", "starting_structure": "a calculated one from the Alexandria database"}, "values": {"band_gap_eV": 3.22, "gap_type": "direct", "valence_top_at": "Γ", "conduction_bottom_at": "Γ", "least_direct_gap_eV": 3.22, "band_gap_with_spin_orbit_eV": null}, "ground_state": {"method": "r²SCAN+rVV10", "program": "dft", "energy_above_hull_meV_per_atom": 98, "band_gap_eV": 1.72, "band_gap_with_spin_orbit_eV": 1.62, "magnetic_order": "ferromagnetic", "kind_of_order_is_decided_in_this_method": false}, "notes_on_the_results": {"notes": ["Both edges belong to the majority spin.", "HSE06 with spin–orbit coupling isn't set up here for magnets. The change that the coupling makes in r²SCAN+rVV10 would leave a gap of 3.12 eV, but what it does to this partly filled shell there needn't hold in HSE06.", "The remaining notes are on the crystal's structure and ground state.", "The magnetic order is undecided, since the lowest states are too close to rank with confidence.", "The gap depends on the order: in r²SCAN+rVV10 and on the same k-points, another state, with opposed spins and no net moment, has a gap that is 0.06 eV wider."]}, "run_times": {"this_property": ["HSE06 single point with band energies, 2 runs (12 atoms, 20 k-points, bands at 7 k-points, spin-polarised): 5.5 to 9.0 min each on 16 vCPUs.", "PBEsol+U single point, 2 runs (12 atoms, 8 k-points, spin-polarised): 7 to 97 s each on 4 vCPUs (AMD EPYC).", "PBEsol+U search for the lowest filling of the orbitals (12 atoms, 8 k-points, spin-polarised, light settings): 82 s on 4 vCPUs (AMD EPYC).", "Together these used 4.1 vCPU-hours."]}}